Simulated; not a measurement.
{"formula": "CaIr2P", "space_group": "I4_1/amd", "property": "plasma frequency and Fermi velocity", "method": {"name": "r²SCAN", "program": "The DFT code and BoltzTraP2 26.3.1", "known_error": "In our tests on 28 metals, its plasma frequencies missed the measured ones by 13% in the median and were mostly too high, most of all in the magnets Fe and FeSn, at 1.7 and 2.6 times the measured."}, "notes": ["BoltzTraP2 interpolated the bands from 198 irreducible k-points. The sums over the Fermi surface are at 300 K, without spin–orbit coupling. The plasma frequency is Drude's, unscreened. All electrons are taken to have one mean free path λ, which isn't calculated. Correlations that make electrons heavier are left out."], "structure": {"origin_choice": 2, "cell": {"a": 4.016, "c": 34.298}, "sites": [["Ca", "8e", 0, 0.25, 0.0488], ["Ir", "4a", 0, 0.75, 0.125], ["Ir", "4b", 0, 0.25, 0.375], ["Ir", "8e", 0, 0.25, 0.2282], ["P", "8e", 0, 0.25, 0.1632]], "relaxed_in": "r²SCAN", "starting_structure": "a calculated one, made by putting other elements into a structure from the Materials Project or the Crystallography Open Database and relaxing it with the learned potential PET-OMat"}, "values": {"plasma_frequency_eV": 1.66, "rms_fermi_velocity_1e5_m_per_s": 2.96, "resistivity_times_mean_free_path_1e-16_ohm_m2": 55.3, "lowest_plasma_frequency_eV": 1.58, "highest_plasma_frequency_eV": 1.82, "resistivity_times_mean_free_path_along_best_axis_1e-16_ohm_m2": 50.0, "resistivity_times_mean_free_path_along_worst_axis_1e-16_ohm_m2": 58.3}, "ground_state": {"method": "r²SCAN", "program": "dft", "energy_above_hull_meV_per_atom": 0, "magnetic_order": "none"}, "notes_on_the_results": {"notes": ["The plasma frequency is 1.58 eV in the ab plane and 1.82 along c, with a root mean square of 1.66. On their own k-mesh, these sums have 0.21 states per eV and atom at the Fermi level.", "The resistivity times λ is 58.3 × 10⁻¹⁶ Ω m² in the ab plane and 50.0 along c, with a harmonic mean of 55.3."]}, "run_times": {"this_property": ["r²SCAN single point with band energies, 5 runs (16 atoms, 200 k-points): from 12 s (bands at 35 k-points) to 39 s (bands at 320 k-points) on 16 vCPUs (AMD EPYC), summing to 2.0 min.", "BoltzTraP2, band interpolation and Boltzmann transport, 3 runs (16 atoms, 8 bands): from 3 s (35 irreducible k-points) to 3 s (198 irreducible k-points) on 4 vCPUs (AMD EPYC), summing to 9 s.", "Together these used 33 vCPU-minutes."]}}